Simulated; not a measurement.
{"formula": "Cd2P2Se6", "space_group": "R-3", "property": "infrared spectrum", "method": {"name": "r²SCAN+rVV10, from the harmonic vibrations at Γ and the Born charges, with the response to a field in r²SCAN", "program": "dft", "known_error": "In our tests of r²SCAN on 200 measured infrared and Raman lines of 41 crystals, half of the frequencies were within 1.6% and nine in ten within 7%, soft ones worst, but no intensity was compared with a measurement."}, "notes": ["By symmetry, the optical modes are 5Ag + 5Eg, seen in Raman spectra alone; and 4Au + 4Eu, seen in infrared spectra alone.", "Only a few kinds of bond are examined in naming a mode's motion, so it may also stretch others.", "The lines are at their harmonic, transverse frequencies. Stability away from Γ wasn't calculated. Intensities are areas, averaged over directions and for a mole of the formula as it's written. A relative one has the largest as 100, and is null where symmetry forbids the line. Brackets give the direction of the field that is absorbed. Only the main shares of the kinetic energy are given.", "The remaining notes are on the crystal's structure and ground state.", "The gap in r²SCAN+rVV10 is typically 20 to 30% too narrow, by our tests."], "values": {"infrared_active_lines": 8, "strongest_line_cm-1": 430, "its_intensity_km_per_mol": 1202, "total_intensity_km_per_mol": 1906, "highest_polar_longitudinal_frequency_cm-1": 448, "lines": [{"frequency_cm-1": 29, "symmetry": "Ag", "relative_intensity": null, "raman_active": true, "kinetic_energy": "Cd 59%, Se 41%"}, {"frequency_cm-1": 63, "symmetry": "Eg", "relative_intensity": null, "raman_active": true, "kinetic_energy": "Se 55%, Cd 42%", "motion": "turns P₂Se₆ groups"}, {"frequency_cm-1": 86, "symmetry": "Eu (⊥ c)", "relative_intensity": 26, "raman_active": false, "kinetic_energy": "Cd 58%, Se 37%", "motion": "stretches Cd–Se"}, {"frequency_cm-1": 93, "symmetry": "Eg", "relative_intensity": null, "raman_active": true, "kinetic_energy": "Se 61%, Cd 38%"}, {"frequency_cm-1": 101, "symmetry": "Au (∥ c)", "relative_intensity": 2, "raman_active": false, "kinetic_energy": "Cd 52%, P 25%, Se 23%", "motion": "stretches Cd–Se"}, {"frequency_cm-1": 109, "symmetry": "Eu (⊥ c)", "relative_intensity": 13, "raman_active": false, "kinetic_energy": "Se 92%", "motion": "bends P₂Se₆ groups"}, {"frequency_cm-1": 113, "symmetry": "Au (∥ c)", "relative_intensity": 0, "raman_active": false, "kinetic_energy": "Se 99%", "motion": "bends P₂Se₆ groups"}, {"frequency_cm-1": 129, "symmetry": "Ag", "relative_intensity": null, "raman_active": true, "kinetic_energy": "Se 59%, Cd 41%", "motion": "turns P₂Se₆ groups"}, {"frequency_cm-1": 141, "symmetry": "Eg", "relative_intensity": null, "raman_active": true, "kinetic_energy": "Se 81%", "motion": "bends P₂Se₆ groups"}, {"frequency_cm-1": 149, "symmetry": "Ag", "relative_intensity": null, "raman_active": true, "kinetic_energy": "Se 99%", "motion": "bends P₂Se₆ groups"}, {"frequency_cm-1": 152, "symmetry": "Eu (⊥ c)", "relative_intensity": 12, "raman_active": false, "kinetic_energy": "Se 90%", "motion": "bends P₂Se₆ groups"}, {"frequency_cm-1": 165, "symmetry": "Eg", "relative_intensity": null, "raman_active": true, "kinetic_energy": "Se 89%", "motion": "bends P₂Se₆ groups"}, {"frequency_cm-1": 196, "symmetry": "Au (∥ c)", "relative_intensity": 3, "raman_active": false, "kinetic_energy": "Se 77%, Cd 16%", "motion": "bends P₂Se₆ groups"}, {"frequency_cm-1": 218, "symmetry": "Ag", "relative_intensity": null, "raman_active": true, "kinetic_energy": "Se 96%", "motion": "stretches P–P"}, {"frequency_cm-1": 311, "symmetry": "Au (∥ c)", "relative_intensity": 3, "raman_active": false, "kinetic_energy": "P 60%, Se 38%", "motion": "stretches P–Se symmetrically"}, {"frequency_cm-1": 430, "symmetry": "Eu (⊥ c)", "relative_intensity": 100, "raman_active": false, "kinetic_energy": "P 81%, Se 19%", "motion": "stretches P–Se antisymmetrically"}, {"frequency_cm-1": 444, "symmetry": "Eg", "relative_intensity": null, "raman_active": true, "kinetic_energy": "P 85%", "motion": "stretches P–Se antisymmetrically"}, {"frequency_cm-1": 461, "symmetry": "Ag", "relative_intensity": null, "raman_active": true, "kinetic_energy": "P 95%", "motion": "stretches P–Se symmetrically"}]}, "structure": {"cell": {"a": 6.519, "c": 20.222}, "sites": [["Cd", "6c", 0, 0, 0.1721], ["P", "6c", 0, 0, 0.4441], ["Se", "18f", 0.013, 0.3281, 0.5875]], "relaxed_in": "r²SCAN+rVV10", "starting_structure": "a calculated one from the Materials Project"}, "ground_state": {"method": "r²SCAN+rVV10", "program": "dft", "energy_above_hull_meV_per_atom": 0, "magnetic_order": "none"}, "notes_on_the_results": {"notes": ["The Born charges, as means over directions and each element's atoms, are 2.60 for Cd, 1.93 for P and −1.51 for Se. A line's dipole needn't follow from the mean Born charges, since their principal values run from 1.58 to 3.12 for Cd, from 0.44 to 2.67 for P and from −2.40 to −0.66 for Se."]}, "run_times": {"this_property": ["r²SCAN+rVV10 finite-difference Γ-point phonons with their ground state (10 atoms, 4×4×4 k-mesh): 48 s on 16 vCPUs (AMD EPYC).", "r²SCAN DFPT permittivity and Born charges with their ground state (10 atoms, 4×4×4 k-mesh, further k-points of its own for the field's response): 38 s on 16 vCPUs (AMD EPYC).", "Together these used 23 vCPU-minutes."]}}